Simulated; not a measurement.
{"formula": "Y2CoZn", "space_group": "P2_1/m", "property": "magnetocrystalline anisotropy and orbital moments", "method": {"name": "r²SCAN with spin–orbit coupling, in the projected form, by second variation, summed by tetrahedra", "program": "dft", "known_error": "On 20 ferromagnetic metals in our tests, given their measured structures and orders, it had the measured easy direction for 16 and the anisotropy constant within a factor of two for 10, but another order can reverse its sign. r²SCAN has no unique form for spins that can tilt. On 60 random magnets with small cells, in the DFT code but with smearing, older PAW data and coarser k-meshes, the spin–orbit part in its multicollinear form, which we trust less, differed from the projected form's by a median of 21%, and had the other sign for 6. In the projected form, second variation came within 10% of self-consistent runs for 56 of the 58 of those that had both."}, "notes": ["The anisotropy is for 0 K, and includes the dipolar energy. We haven't tested the orbital moments against measurements.", "An element's sites are numbered as they come in the structure.", "The remaining notes are on the crystal's structure and ground state.", "r²SCAN puts the magnetic metals Cr, Fe and Co too low in energy beside many of their compounds, so one that has been made can seem unstable, most of all where that element is among its competing phases.", "r²SCAN can give a metal moments that are too large, or that the real one lacks, and can choose the wrong order."], "caution": "The crystal's structure or ground state is in some doubt; see the notes after the results.", "values": {"anisotropy_constant_MJ_per_m3": 0.12, "anisotropy_energy_meV_per_magnetic_atom": 0.068, "easy_axis": "[−0.03 0 1]", "hard_axis": "b", "direction_is_clear_of_the_k_point_error": false, "orbital_moments_μB": {"spins along [−0.03 0 1]": {"Y1": 0.002, "Y2": -0.004, "Co": 0.081, "Zn": -0.002}, "spins along [1 0 0.27]": {"Y1": -0.01, "Y2": -0.01, "Co": 0.081, "Zn": -0.002}}}, "structure": {"cell": {"a": 5.833, "b": 4.079, "c": 7.892, "beta": 110.7}, "sites": [["Y", "2e", 0.2111, 0.25, 0.4387], ["Y", "2e", 0.2213, 0.25, 0.9178], ["Co", "2e", 0.6274, 0.25, 0.2812], ["Zn", "2e", 0.6412, 0.25, 0.7834]], "relaxed_in": "r²SCAN", "starting_structure": "a calculated one from the Alexandria database"}, "ground_state": {"method": "r²SCAN", "program": "dft", "energy_above_hull_meV_per_atom": 82, "magnetic_order": "antiferromagnetic"}, "notes_on_the_results": {"notes": ["In the calculated order, spins are parallel out to 4.08 Å, and opposed in all of the Co–Co pairs at 4.63 Å and in all at 4.68 Å. The real crystal's pattern can be another.", "Spin–orbit coupling is added to the collinear state by second variation. In r²SCAN the spin moments within atomic spheres are Y2 ±0.07, Co ±1.38 μB.", "The easiest direction comes out as [−0.03 0 1]. Spins along [1 0 0.27] cost 0.068 meV per magnetic atom more, and along b, the hardest, 0.089. The barrier between the first two is K = 0.124 MJ/m³, to within about 0.064 from the k-points and how they are summed. K is too near its error, so which direction is easier isn't settled.", "In meV per magnetic atom, the energy along [1 0 0.27] less that along [−0.03 0 1] is made of +0.067 from spin–orbit coupling in second variation with smearing, +0.002 from removing the smearing and −0.001 from the dipolar fields between the atoms (without a sample's shape). Half the change in each element's spin–orbit energy is Y +0.044, Co +0.009, Zn +0.015. That splits what two elements cause together equally between them, and would add up to the first part if second order were exact.", "Orbital moments are means over a site's atoms, projected on orthogonalised (Löwdin) atomic orbitals, in second variation, and positive where parallel to the atom's spin.", "The dipolar part is summed over the spin density of the run without spin–orbit coupling. It leaves out each atom's field on itself, taking an atom to be all the points that lie nearest to it.", "In its projected form, r²SCAN sees the spin density only along the direction that is being tested, so a tilt of the spins away from that direction has no exchange field.", "The finest k-mesh has 2,016 points. The directions' energies are summed on it by tetrahedra, which have no smearing but converge more slowly with the k-mesh. The density, the spin and orbital moments and the elements' shares have a Gaussian smearing of 0.1 eV. The PAW data and the cutoff, of 561 eV, are the defaults of the DFT code.", "The remaining notes are on the crystal's structure and ground state.", "Another structure of this formula, one built by analogy in space group Fm-3m, lies 58 meV per atom below the crystal."]}, "run_times": {"this_property": ["r²SCAN single point (8 atoms, 252 k-points, spin-polarised): 76 s on 8 vCPUs (Intel Xeon).", "NumPy and SciPy, dipolar sum over the spin density: 4 s on 8 vCPUs (Intel Xeon).", "r²SCAN single point with force-theorem magnetic anisotropy, continued from the converged state (8 atoms, 252 k-points, 2,016-point k-mesh for the non-self-consistent bands, spin-polarised): 5.2 min on 8 vCPUs (Intel Xeon).", "Together these used 53 vCPU-minutes."]}}